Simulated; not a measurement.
{"formula": "Hf2FeRh", "space_group": "P4/mmm", "property": "optical response and colour of a metal", "method": {"name": "r²SCAN", "program": "dft", "known_error": "In our tests on 21 metals, its reflectance near 633 nm missed the measured one by 4 percentage points in the median, but by 19 to 28 in copper, TiN and AuAl₂, and in an earlier test by 38 in VN."}, "notes": ["The spectrum is that of independent particles, without local fields or spin–orbit coupling. The free electrons' damping isn't calculated, but taken as 0.1 eV. The transitions between bands are smeared by 0.1 eV, and their lifetimes, which would smooth peaks and dips, are left out.", "A reflectance is a flat surface's at normal incidence, and the colour is that of its mirror reflection in daylight. They and ε are means over polarisations. The film is free-standing and has that mean ε, and the sunlight is AM1.5G. The sphere is far smaller than the wavelength, and a value for a range is a mean over photon energy. The dip is the lowest clear local minimum from 390 to 750 nm, and its place is only rough.", "These are the figures of the magnetic order that is given, and can change much with that order. The plasma energy and colour can be far off if the moments are false.", "The lowest plasmon is taken as the first energy at which ε₁ rises through zero with an ε₂ under 2, or under 5 if that zero is sharp. The strongest peak of energy loss can lie far higher. Over 8 eV ε₁ often grazes zero, so the plasmon can be many eV wide, and another zero could have counted. Its energy hasn't been tested against measurement.", "The remaining notes are on the crystal's structure and ground state.", "r²SCAN puts the magnetic metals Cr, Fe and Co too low in energy beside many of their compounds, so one that has been made can seem unstable, most of all where that element is among its competing phases.", "r²SCAN can give a metal moments that are too large, or that the real one lacks, and can choose the wrong order."], "caution": "The crystal's structure or ground state is in some doubt; see the notes after the results.", "structure": {"cell": {"a": 3.195, "c": 6.44}, "sites": [["Hf", "2g", 0, 0, 0.2395], ["Fe", "1c", 0.5, 0.5, 0], ["Rh", "1d", 0.5, 0.5, 0.5]], "relaxed_in": "r²SCAN", "starting_structure": "a calculated one from the Alexandria database"}, "values": {"unscreened_plasma_energy_of_free_electrons_eV": 4.8, "least_unscreened_plasma_energy_over_polarisations_eV": 4.47, "polarisation_of_plasmon_and_onset": "across c", "lowest_plasmon_eV": 13.08, "interband_onset_eV": null, "reflectance_percent": {"450 nm": 45, "550 nm": 46, "633 nm": 47, "650 nm": 48}, "permittivity_at_633_nm": {"ε1": 3.4, "ε2": 16}, "dip_in_reflectance": {"wavelength_nm": 500, "reflectance_percent": 43}, "interband_ε2": {"0.5 eV": 54, "0.75 eV": 42, "1 eV": 26, "1.25 eV": 20, "1.5 eV": 16, "2 eV": 16, "3 eV": 15, "5 eV": 12}, "colour_CIELAB": {"L*": 73, "a*": 2, "b*": 1, "C*": 2}, "sunlight_absorbed_by_an_opaque_piece_percent": 45, "daylight_through_a_10_nm_film_percent": 29, "width_of_hyperbolic_range_eV": 0.0, "absorption_of_a_small_sphere_in_water_um2_per_um3": {"400 to 700 nm": 14, "700 to 1350 nm": 7.0}, "mean_interband_ε2_from_800_to_2500_nm": 30}, "ground_state": {"method": "r²SCAN", "program": "dft", "energy_above_hull_meV_per_atom": 14, "magnetic_order": "ferromagnetic"}, "notes_on_the_results": {"notes": ["The free electrons' plasma energy is 4.80 eV (5.0 across c and 4.5 along c). The plasmon is given for light polarised across c, where the crystal conducts best. That polarisation's ε₁ first rises through zero at 1.73 eV, but with an ε₂ of 16 that is too damped to count as a plasmon. The lowest zero that is sharp, or has little loss, is the plasmon at 13.08 eV.", "For light polarised across c, the ε₂ of the transitions between bands is already over 1 at 0.3 eV, the lowest energy that is looked at, so no onset is given. A clear window, in which it stays under 1 just above the plasmon, is looked for only where the plasmon lies under 5 eV.", "At 633 nm, depending on the polarisation, it reflects 48% across c and 45% along c, a contrast of 3 points.", "The absorption of a small sphere of it in water has no strong, clear peak between 0.5 and 5 eV, but rises to 42 μm² per μm³ by 5 eV. The sphere's plasmon needs ε₁ near −3.5 and a small ε₂.", "From 4.75 eV to 5.15 eV, ε₁ is negative for one polarisation and positive for another, and that is the widest of several such stretches. But to count as hyperbolic it has to be larger in size than ε₂ in both, and no such range is 0.05 eV wide. Within that stretch it comes nearest at 4.95 eV, where ε is −0.75 + 12i across c and 0.76 + 12i along c.", "The remaining notes are on the crystal's structure and ground state.", "Learned potentials relaxed some other structures of this formula and put them higher, and DFT didn't calculate them, so one may still be lower."]}, "run_times": {"this_property": ["r²SCAN single point with independent-particle optics (4 atoms, 3,600 k-points, 41 empty bands, spin-polarised): 29 min on 4 vCPUs (AMD EPYC)."]}}